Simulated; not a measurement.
{"step": "a step that breaks Ga98–O110, O110–Al210, O176–Al252 and H263–H264 and forms Ga98–H263, In103–O110 and O110–H264, which the search gave in place of Al–O + H₂ → Al–H + H–O", "site": "one of the stack's own Al–O bonds", "place": "1.3 Å into the amorphous Al₂O₃ from interface 1, the upper cation-terminated (001) face of In₀.₅Ga₀.₅As under Al₂O₃", "stack": "Al₂O₃ on cation-terminated In₀.₅Ga₀.₅As(001)", "model": "The clean cell has 262 atoms and is 11.8 × 11.7 Å in the plane. It repeats 19 Å of In₀.₅Ga₀.₅As and 13 Å of amorphous Al₂O₃, with no vacuum. The cell is a periodic stack of 19 Å of In₀.₅Ga₀.₅As(001), at its own r²SCAN lattice in the plane, and 13 Å of amorphous Al₂O₃, of about 3.2 g/cm³. The alloy is ordered, with In and Ga in alternate planes that are normal to the interface. The channel's two faces have 19 In–O, 14 Ga–O and 2 Ga–H bonds. The film has just enough oxygen to close every shell. The learned potentials NEP89 and PET-MAD melted the film and cooled it over about 140 ps, with restraints that kept the faces' chosen bonds, the layers and a small dipole, and kept it from crystallising. It was chosen from several such quenches for a clean gap and a weak field in the channel, in r²SCAN. r²SCAN made and undid 12 defects in it, to let it settle, and relaxed its atoms and its period. A real interface has many local structures, and this is only one model. The disorder of so small a cell leaves a built-in field of about 0.5 V/nm in the film, in HSE06, which shifts its levels with depth.", "method": "Plane-wave PAW DFT in our DFT code, with waves that fade out about a cutoff of 510 eV and end at 561, the one k-point (¼, ¼, ¼) and 0.01 eV of Gaussian smearing. A model of springs sketched routes for this step, with its possible partners and the sides from which they meet. PET-MAD and another learned potential followed those, and proposed 2 routes. The meta-GGA r²SCAN took a single point at each one's top, and relaxed the ends of each, with all atoms free in a fixed lattice. It ran a climbing-image nudged elastic band of five inner images on 1 of them. The screened hybrid HSE06 then relaxed that route's ends and band again. The values in the double range-separated hybrid HISS are single points on HSE06's structures. The values in r²SCAN+rVV10 and the GGA RPBE are single points on r²SCAN's structures. The periodic images of each stage's fitted dipole are removed by this study's own model of layered dielectrics. Every functional's start, top and end were solved with a search for lower electronic states. This is one step at one site of one model, and another mechanism can be lower. The energies have no vibrations, tunnelling or temperature.", "known_errors": "Against 10 measured activation energies of H₂'s reaction with dangling bonds and of the H's loss, with zero-point terms, HSE06 was 0.35 eV off on average (16% of their size). That missed our marks, but beat predicting no change between like cases. The others' mean misses were: HISS 0.36 eV (17%), r²SCAN 0.39 eV (18%). At the Si and Ge of a channel, its barriers counted from H₂ in the gas were on average 0.33 eV too low (21%), and its energies to free an H atom 0.48 eV too high (18%). Some of the measured barriers count from H₂ dissolved in the oxide, which could move that first error by 0.1 eV (6%) either way. Those are all in Si, SiGe, SiC or SiO₂, and no other material's, passivant's or step's energy was checked. In 162 cases drawn at random, a wider search from another seed found a top over 0.1 eV lower in r²SCAN for 11, by up to 1.05 eV (65% of its barrier). In 124 cases, VASP's r²SCAN barrier on the same structures differed by 0.01 eV on average (0.9%).", "notes": ["The path was begun for the named step, so a more direct one between these ends can be much lower.", "In HSE06 and r²SCAN no part of the molecule ends on the bond's own Al210.", "HSE06's start relaxed to another structure than r²SCAN's, with an atom over 0.7 Å away, so their reaction energies and the barriers from there can't be compared."], "conventions": "The reaction energy is the end's less the start's. Each is this route's own local minimum, with the reactants or the products side by side, and their lowest form can lie well under it. Atoms keep their numbers in the clean stack, but for added ones and the site's own H, which follow those, and z runs across the layers. Each near atom is given in one periodic image, so a bond may cross the cell's edge. An IAO charge is an atom's charge in our DFT code's intrinsic atomic orbitals.", "bonds_in_HSE06": {"broken": ["Ga98–O110", "O110–Al210", "O176–Al252", "H263–H264"], "formed": ["Ga98–H263", "In103–O110", "O110–H264"]}, "barrier_eV": {"HSE06": 2.12, "HISS": 2.22, "r²SCAN": 1.77, "r²SCAN+rVV10": 1.79, "RPBE": 1.59}, "reverse_barrier_eV": {"HSE06": 0.89, "HISS": 0.98, "r²SCAN": 0.93, "r²SCAN+rVV10": 0.92, "RPBE": 0.83}, "reaction_energy_eV": {"HSE06": 1.23, "HISS": 1.24, "r²SCAN": 0.85, "r²SCAN+rVV10": 0.87, "RPBE": 0.77}, "eV over the neutral site alone and H₂ in the gas": {"start": {"HSE06": 0.07, "HISS": 0.04, "r²SCAN": 0.47, "r²SCAN+rVV10": 0.36, "RPBE": 0.87}, "top": {"HSE06": 2.19, "HISS": 2.27, "r²SCAN": 2.24, "r²SCAN+rVV10": 2.15, "RPBE": 2.47}, "end": {"HSE06": 1.31, "HISS": 1.29, "r²SCAN": 1.32, "r²SCAN+rVV10": 1.23, "RPBE": 1.64}}, "agreement_of_the_functionals": "The hybrids' path and the others' join different structures, so their values can't be compared.", "paths": {"HSE06": {"distance_along_it_angstrom": [0.0, 2.29, 4.68, 7.01, 8.78, 11.05, 13.69], "uncorrected_energy_eV": [0.0, 0.36, 0.51, 0.77, 1.32, 2.12, 1.24], "lengths_angstrom": {"Ga98–O110": [1.87, 1.87, 1.87, 1.87, 1.96, 2.03, 2.69], "Ga98–H263": [6.77, 5.99, 4.52, 3.55, 3.49, 3.03, 1.6], "In103–O110": [3.91, 3.91, 3.95, 3.99, 3.55, 2.93, 2.33], "O110–Al210": [1.96, 1.96, 1.97, 1.97, 2.91, 3.58, 3.84], "O110–H264": [5.67, 3.83, 2.46, 1.83, 1.01, 0.96, 0.96], "O176–Al252": [1.99, 2.0, 2.04, 1.99, 2.61, 2.04, 2.73], "Al210–H263": [5.76, 4.62, 3.57, 3.4, 3.27, 1.79, 2.19], "H263–H264": [0.75, 0.74, 0.74, 0.75, 1.3, 1.82, 2.55]}}, "r²SCAN": {"distance_along_it_angstrom": [0.0, 1.9, 3.71, 5.12, 7.08, 8.59, 10.16], "uncorrected_energy_eV": [0.0, 0.19, 0.49, 0.98, 1.77, 1.29, 0.86], "lengths_angstrom": {"Ga98–O110": [1.88, 1.86, 1.88, 1.95, 2.04, 2.29, 2.7], "Ga98–H263": [5.18, 4.09, 3.42, 3.46, 3.04, 2.02, 1.59], "In103–O110": [3.91, 4.0, 3.95, 3.46, 2.92, 2.42, 2.33], "O110–Al210": [1.98, 1.96, 2.07, 3.02, 3.59, 3.84, 3.84], "O110–H264": [2.83, 2.04, 1.65, 1.03, 0.97, 0.97, 0.96], "O176–Al252": [2.03, 2.01, 2.01, 2.53, 2.05, 2.06, 2.71], "Al210–H263": [3.91, 3.39, 3.19, 3.12, 1.8, 1.78, 2.2], "H263–H264": [0.74, 0.74, 0.76, 1.21, 1.83, 2.25, 2.55]}}}, "hydrogen's_vibrations_in_r²SCAN": {"moving_atoms_with_all_others_held": ["H263", "H264"], "harmonic_modes_per_cm": {"start": ["167i", 361, 501, 614, 675, 4369], "top": [571, 681, 937, 1008, 1453, 3561], "end": [510, 619, 725, 1114, 1815, 3656], "H₂ in the gas": [4437]}, "note": "The top's unstable mode needs atoms that are held here, so it isn't among these, and the top's zero-point term keeps a mode too many.", "zero_point_energy_to_add_eV": {"barrier": {"H": 0.105, "D": 0.074}, "top_over_H₂_in_the_gas": {"H": 0.23, "D": 0.17}, "reverse_barrier": {"H": -0.014, "D": -0.01}, "reaction_energy": {"H": 0.119, "D": 0.084}}}, "rates": {"about": "Estimates as (kT/h) exp(−barrier/kT), with any zero-point term above, and with no entropy or tunnelling. They are for atoms that already lie as at that end, so the supply of a reactant isn't in them. A barrier under 0.15 eV has none, nor has a path with no top between its ends, or an end that is held or that lies over a dip. The isotope ratio is from the harmonic partition functions of the modes above. An error of 0.1 eV is a factor of 18 at 125 °C, and of 6 at 400 °C.", "forward at 125 °C": {"log10_per_second": {"HSE06": -15.2, "HISS": -16.5, "r²SCAN": -10.8, "r²SCAN+rVV10": -11.1, "RPBE": -8.5}, "rate_over_that_with_D_for_every_moving_H": 0.7}, "forward at 400 °C": {"log10_per_second": {"HSE06": -3.5, "HISS": -4.3, "r²SCAN": -0.9, "r²SCAN+rVV10": -1.0, "RPBE": 0.5}, "rate_over_that_with_D_for_every_moving_H": 0.9}, "reverse at 125 °C": {"log10_per_second": {"HSE06": 1.8, "HISS": 0.7, "r²SCAN": 1.3, "r²SCAN+rVV10": 1.5, "RPBE": 2.6}, "rate_over_that_with_D_for_every_moving_H": 1.2}, "reverse at 400 °C": {"log10_per_second": {"HSE06": 6.6, "HISS": 5.9, "r²SCAN": 6.3, "r²SCAN+rVV10": 6.4, "RPBE": 7.0}, "rate_over_that_with_D_for_every_moving_H": 1.1}}, "electrons_in_HSE06": {"gap of In₀.₅Ga₀.₅As, eV": 0.52, "start": {"iao_charges": {"H263": 0.02, "H264": 0.01, "O110": -0.84, "Al210": 1.27}}, "top": {"iao_charges": {"H263": -0.28, "H264": 0.37, "O110": -0.72, "Al210": 1.17}}, "end": {"iao_charges": {"H263": -0.2, "H264": 0.37, "O110": -0.8, "Al210": 1.28}}}, "ends_in_HSE06": {"start": [{"atom": "H263", "bonds_angstrom": {"H264": 0.745}}, {"atom": "H264", "bonds_angstrom": {"H263": 0.745}}, {"atom": "O110", "bonds_angstrom": {"Al248": 1.743, "Ga98": 1.873, "Al210": 1.959}, "bond_angles_degrees": [94.0, 118.6, 129.1]}, {"atom": "Al210", "bonds_angstrom": {"O113": 1.83, "O217": 1.909, "O167": 1.928, "O110": 1.959, "O134": 1.975, "O176": 1.981}}], "end": [{"atom": "H263", "bonds_angstrom": {"Ga98": 1.601}}, {"atom": "H264", "bonds_angstrom": {"O110": 0.959}}, {"atom": "O110", "bonds_angstrom": {"H264": 0.959, "Al248": 1.779, "In103": 2.327}, "bond_angles_degrees": [91.4, 105.1, 117.4]}, {"atom": "Al210", "bonds_angstrom": {"O113": 1.801, "O217": 1.841, "O176": 1.872, "O167": 1.926, "O134": 1.955}}]}, "near_atoms_in_HSE06_angstrom": {"start": {"H264": [4.02, 2.52, 2.2], "O110": [-0.73, -0.43, 1.31], "H263": [3.96, 1.79, 2.04], "Al248": [-0.49, 1.07, 2.16], "Ga98": [-2.0, -0.86, 0.0], "As90": [-0.56, -2.29, -1.3], "In85": [0.9, -0.57, -2.63], "As93": [2.58, 0.77, -1.11], "In103": [1.35, 2.67, 0.16], "O115": [0.99, 2.07, 2.14], "O137": [-1.71, 2.25, 1.88], "Al210": [-0.67, -1.52, 2.94], "O176": [-0.3, 0.26, 3.74], "O107": [-3.45, -1.64, 0.95], "O113": [-0.71, -3.06, 1.96], "O167": [1.23, -1.55, 3.26], "O134": [-2.45, -0.83, 3.45], "Al145": [-3.9, -0.8, 2.43], "Al130": [1.67, -0.08, 4.27], "H114": [4.6, -0.12, 1.37], "O106": [2.3, 4.4, 0.74], "Al252": [-1.98, 0.32, 4.8], "O182": [3.53, -0.67, 3.85], "O217": [-0.73, -2.56, 4.53], "Al180": [-1.01, -4.72, 2.51], "Al138": [0.95, -2.67, 4.97], "O173": [2.15, 4.44, 3.55], "O184": [-5.08, 3.21, 2.84], "O136": [4.86, 3.63, 4.83]}, "top, those over 0.1 Å from the start": {"H264": [0.0, 0.0, 0.0], "O110": [-0.71, 0.6, 0.26], "H263": [0.08, -1.03, 1.5], "Al248": [-0.44, 1.04, 2.03], "Ga98": [-2.26, -0.56, -0.37], "As90": [-0.7, -2.11, -1.39], "In85": [0.88, -0.46, -2.72], "In103": [1.28, 2.74, 0.13], "Al210": [-0.56, -1.64, 3.05], "O176": [-0.24, 0.2, 3.62], "O107": [-3.42, -1.5, 0.83], "O113": [-0.69, -3.18, 2.07], "O167": [1.31, -1.68, 3.4], "O134": [-2.36, -0.85, 3.34], "Al130": [1.77, -0.15, 4.31], "H114": [4.6, 0.1, 1.36], "O217": [-0.68, -2.61, 4.63], "Al180": [-0.98, -4.85, 2.56], "Al138": [1.03, -2.75, 5.02], "O173": [2.24, 4.34, 3.57]}, "end, those over 0.1 Å from the start": {"H264": [0.65, 0.05, 0.09], "O110": [0.06, 0.79, 0.23], "H263": [-1.45, -0.46, 1.45], "Al248": [-0.37, 1.18, 1.91], "Ga98": [-2.1, -0.78, 0.02], "As90": [-0.53, -2.16, -1.23], "In85": [1.0, -0.48, -2.63], "As93": [2.79, 0.86, -1.18], "In103": [1.43, 2.68, 0.09], "O115": [0.98, 2.35, 2.13], "Al210": [-0.66, -1.6, 3.14], "O176": [-0.02, 0.15, 3.31], "O113": [-0.79, -2.98, 1.99], "O167": [1.24, -1.81, 3.32], "O134": [-2.41, -0.82, 3.56], "Al130": [1.68, -0.15, 4.18], "Al252": [-2.22, 0.32, 4.92], "O217": [-0.73, -2.67, 4.64], "Al138": [1.0, -2.79, 4.97], "O184": [-5.17, 3.17, 2.8]}}, "run_times": ["r²SCAN relaxation in our DFT code (262 atoms): 176 s on 16 vCPUs (AMD EPYC).", "r²SCAN single point with a search for lower states in our DFT code, 4 runs (262 to 264 atoms): 114 to 614 s each on 32 vCPUs (AMD EPYC, Intel Xeon).", "sketches of the reaction's routes from a model of springs: 4 s on 2 vCPUs (AMD EPYC).", "searches for saddles and their ends with a learned potential, and not DFT (264 atoms): 20 s on one shared H100.", "r²SCAN single point in our DFT code, 2 runs (264 atoms): 66 to 99 s each on 16 vCPUs (AMD EPYC, Intel Xeon).", "r²SCAN relaxation of a reaction's end in our DFT code, 4 runs (264 atoms): 135 to 327 s each on 16 vCPUs (AMD EPYC, Intel Xeon).", "search of the reaction's routes with the learned potential PET-MAD (264 atoms): 741 s on 16 vCPUs (Intel Xeon).", "r²SCAN elastic band in our DFT code (264 atoms): 1,309 s on 32 vCPUs (AMD EPYC).", "HSE06 relaxation in our DFT code (262 atoms): 330 s on 32 vCPUs (AMD EPYC).", "HSE06 single point with a search for lower states in our DFT code (262 atoms): 55 s on one H200.", "HSE06 relaxation of a reaction's end in our DFT code, 2 runs (264 atoms): 325 to 853 s each on 32 vCPUs (AMD EPYC).", "HSE06 elastic band in our DFT code (264 atoms): 9,042 s on 60 vCPUs (Intel Xeon).", "HSE06 single point with a search for lower states in our DFT code, 3 runs (264 atoms): 1,051 to 2,067 s each on 60 vCPUs (AMD EPYC, Intel Xeon).", "HISS single point with a search for lower states in our DFT code, 3 runs (264 atoms): 862 to 3,745 s each on 60 vCPUs (AMD EPYC, Intel Xeon).", "HISS single point with a search for lower states in our DFT code (262 atoms): 74 s on one H100.", "RPBE single point with a search for lower states in our DFT code, 4 runs (262 to 264 atoms): 92 to 435 s each on 32 vCPUs (AMD EPYC, Intel Xeon).", "r²SCAN+rVV10 single point with a search for lower states in our DFT code, 4 runs (262 to 264 atoms): 99 to 489 s each on 32 vCPUs (AMD EPYC, Intel Xeon).", "r²SCAN displacements of hydrogen in our DFT code, 3 runs (264 atoms): 708 to 800 s each on 16 vCPUs (AMD EPYC, Intel Xeon 6975P-C)."]}